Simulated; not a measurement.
{"subject": "Segregation of Sc to the coincidence interface of Cu(111) with bcc Ta(110)", "series": ["Guests at the coincidence interface of Cu(111) with bcc Ta(110), in which the guest changes", "Sc at the interfaces of Cu (fcc), in which the other material or the faces that meet changes"], "method": "Plane-wave PAW r²SCAN, at a cutoff of 450 eV, with no spin–orbit coupling, zero-point energy or entropy. The periodic cell has 138 sites and one guest for every 0.78 nm² of the interface, 8.8 Å from its images. Its size is fixed, and its second interface, whose atoms are held, is 14.7 Å away across the Cu. The learned potential PET-MAD proposed forms at the interface from 43 starts. r²SCAN relaxed 8 of those forms, mostly the likeliest to be lowest. The perfect crystal, in a cell of 108 sites, was searched likewise. The starts had the guest both on sites and in holes, and an atom that it replaces goes to the perfect crystal. A guest beside a vacancy wasn't tried, and a large one may lie lower there. Nor was it tried on the sites of the Ta or inside that, where it may lie lower. Relaxations ran to 0.015 eV/Å, looser than the program's default, on 5 k-points with a Gaussian smearing of 0.25 eV. Each energy is a single point on 31 k-points, at a smearing of 0.15 eV, with a search for lower electronic states, extrapolated to no smearing. In those the program solves a few k-points and interpolates to the rest, which isn't its default, and the search's trials take a coarser mesh. The other cells' meshes are about as dense. The other methods are such single points on r²SCAN's lowest structures, scaled to their own volume of Cu: PBEsol (360 eV, lengths × 0.9964) and RPBE (360 eV, lengths × 1.0269). Neighbours are an element's atoms up to 1.25 times as far as its nearest. A segregation energy is a form's energy less that of the guest's lowest form in the perfect crystal, so a negative one means that the interface binds it. Whether the guest would dissolve or precipitate isn't tested.", "known_errors": "In our tests on 6 cases at interfaces, twice the area moved the lowest segregation energy by 0.04 eV on average (8% of the mean size, and at most 0.11 eV), and the change in the work of separation by 0.07 eV on average (8% of the mean size, and at most 0.18 eV). Harder searches on other potentials found a form over 0.05 eV lower, in the bulk or at the interface, in none of 20 random cases, and on the faces in 4 of 20. None of those tests had a compound wire or SiO2. ", "lab_check": "Too few measurements could be compared to pass or fail our segregation energies at interfaces. Against the only one, a loosely measured enthalpy at Al's interface with Al₂O₃, r²SCAN bound the guest too weakly, by 57% of the measured size.", "clean_interface": {"method": "r²SCAN", "surface_cells_of_wire_and_partner": [14, 10], "angle_between_their_shortest_lattice_vectors_deg": 10.2, "wire_strain_percent": 0, "partner_principal_strains_percent": [3.1, -2.7], "wire_thickness_A": 14.7, "partner_thickness_A": 9.2, "wire_atoms_in_a_full_layer": 14, "wire_atoms_added_at_the_interface": 0, "wires_outer_layers": [{"atoms": 14, "spacing_from_the_partners_first_layer_A": 2.31}], "pairs_across_the_interface": {"Cu-Ta": {"shortest_A": 2.53, "within_3.62_A": {"pairs_per_nm2": 58.1, "mean_A": 2.99}}}, "work_of_separation_J_m2": 3.49, "work_of_parting_one_layer_within_the_wire_J_m2": 3.08, "found_by": "learned potentials' searches over translations and the number of the wire's atoms, with the lowest forms relaxed in r²SCAN. The orientation and termination were chosen, and the interface was kept sharp."}, "in_the_perfect_crystal": [{"form": "in place of Cu", "r²SCAN": {"site_without_the_guest": {"neighbours": "12 Cu at a mean 2.53 Å", "Voronoi_volume_A3": 11.4}, "guest_to_neighbours_A": {"Cu": [2.61, 2.61, 2.61, 2.61, 2.61, 2.61, 2.62, 2.62, 2.62, 2.62, 2.62, 2.62]}, "guest_Voronoi_volume_A3": 12.6, "largest_move_of_the_host_A": 0.09, "guest_Bader_charge_e": 1.51}}], "at_the_interface": [{"form": "in place of Cu, 3.1 Å from the plane", "such_places_per_nm2": 1.29, "r²SCAN": {"site_without_the_guest": {"neighbours": "12 Cu at a mean 2.56 Å", "Voronoi_volume_A3": 11.8}, "guest_to_neighbours_A": {"Cu": [2.58, 2.59, 2.6, 2.62, 2.62, 2.62, 2.63, 2.7, 2.71, 2.71, 2.72, 2.75]}, "guest_Voronoi_volume_A3": 13.2, "largest_move_of_the_host_A": 0.18, "guest_Bader_charge_e": 1.52, "segregation_energy_eV": -0.29}}, {"form": "in place of Cu, 3.2 Å from the plane", "such_places_per_nm2": 1.29, "r²SCAN": {"site_without_the_guest": {"neighbours": "12 Cu at a mean 2.56 Å", "Voronoi_volume_A3": 11.8}, "guest_to_neighbours_A": {"Cu": [2.59, 2.6, 2.61, 2.62, 2.62, 2.62, 2.64, 2.68, 2.69, 2.72, 2.73, 2.75]}, "guest_Voronoi_volume_A3": 13.2, "largest_move_of_the_host_A": 0.26, "guest_Bader_charge_e": 1.52, "segregation_energy_eV": -0.28}}, {"form": "in place of Cu, 3.2 Å from the plane", "such_places_per_nm2": 1.29, "r²SCAN": {"site_without_the_guest": {"neighbours": "12 Cu at a mean 2.54 Å", "Voronoi_volume_A3": 11.6}, "guest_to_neighbours_A": {"Cu": [2.58, 2.58, 2.59, 2.62, 2.62, 2.62, 2.63, 2.66, 2.68, 2.7, 2.71, 2.72]}, "guest_Voronoi_volume_A3": 13.0, "largest_move_of_the_host_A": 0.26, "guest_Bader_charge_e": 1.51, "segregation_energy_eV": -0.19}}, {"form": "in place of Cu, 3.2 Å from the plane", "such_places_per_nm2": 1.29, "r²SCAN": {"site_without_the_guest": {"neighbours": "12 Cu at a mean 2.55 Å", "Voronoi_volume_A3": 11.6}, "guest_to_neighbours_A": {"Cu": [2.6, 2.6, 2.6, 2.61, 2.62, 2.64, 2.64, 2.64, 2.66, 2.7, 2.7, 2.75]}, "guest_Voronoi_volume_A3": 13.1, "largest_move_of_the_host_A": 0.34, "guest_Bader_charge_e": 1.52, "segregation_energy_eV": -0.16}}, {"form": "in place of Cu, 3.2 Å from the plane", "such_places_per_nm2": 1.29, "r²SCAN": {"site_without_the_guest": {"neighbours": "12 Cu at a mean 2.54 Å", "Voronoi_volume_A3": 11.6}, "guest_to_neighbours_A": {"Cu": [2.58, 2.61, 2.62, 2.62, 2.62, 2.62, 2.64, 2.65, 2.66, 2.66, 2.67, 2.68]}, "guest_Voronoi_volume_A3": 12.9, "largest_move_of_the_host_A": 0.17, "guest_Bader_charge_e": 1.52, "segregation_energy_eV": -0.14}}, {"form": "in place of Cu, 3.2 Å from the plane", "such_places_per_nm2": 1.29, "r²SCAN": {"site_without_the_guest": {"neighbours": "12 Cu at a mean 2.54 Å", "Voronoi_volume_A3": 11.6}, "guest_to_neighbours_A": {"Cu": [2.59, 2.59, 2.6, 2.61, 2.62, 2.62, 2.63, 2.64, 2.66, 2.67, 2.67, 2.68]}, "guest_Voronoi_volume_A3": 12.9, "largest_move_of_the_host_A": 0.12, "guest_Bader_charge_e": 1.51, "segregation_energy_eV": -0.12}}, {"form": "in place of Cu, 1.0 Å from the plane (the roomiest site)", "such_places_per_nm2": 1.29, "r²SCAN": {"site_without_the_guest": {"neighbours": "9 Cu at a mean 2.60 Å and 4 Ta at a mean 2.98 Å", "Voronoi_volume_A3": 13.2}, "guest_to_neighbours_A": {"Cu": [2.57, 2.59, 2.6, 2.61, 2.66, 2.67, 2.68, 2.72, 2.75], "Ta": [2.81, 3.18, 3.23, 3.33]}, "guest_Voronoi_volume_A3": 14.4, "largest_move_of_the_host_A": 0.2, "guest_Bader_charge_e": 1.47, "segregation_energy_eV": -0.01}}, {"form": "in place of Cu, 3.4 Å from the plane (the tightest site)", "such_places_per_nm2": 1.29, "r²SCAN": {"site_without_the_guest": {"neighbours": "12 Cu at a mean 2.52 Å", "Voronoi_volume_A3": 11.2}, "guest_to_neighbours_A": {"Cu": [2.57, 2.59, 2.59, 2.59, 2.6, 2.6, 2.6, 2.6, 2.61, 2.61, 2.62, 2.66]}, "guest_Voronoi_volume_A3": 12.5, "largest_move_of_the_host_A": 0.25, "guest_Bader_charge_e": 1.49, "segregation_energy_eV": 0.11}}], "lowest_form": {"segregation_energy_eV": {"r²SCAN": -0.29, "PBEsol": -0.29, "RPBE": -0.34}, "agreement": "The methods agree on the sign. In r²SCAN, PBEsol and RPBE the interface binds the guest. They span 0.05 eV, or 15% of the largest."}, "cohesion": {"method": "The cell is parted between its two materials by 13 Å of vacuum, with a dipole correction, and relaxed. The change in the work of separation is the guest's energy on the faces less that in its lowest form at the interface (Rice and Wang's measure), so a positive one strengthens it and a negative one embrittles it. This is ideal brittle parting, with no plasticity, and it matters only as far as the guest gathers there. r²SCAN relaxed 3 of the potential's forms on the faces. The two materials stay joined at the cell's second interface.", "lab_check": "This sort missed its lab check, of the sign of a guest's effect on adhesion. With the guest in the lowest form that counted on either face, r²SCAN (in some cases r²SCAN+rVV10) had the right sign in 12 of 13 cases where it lowers a measured adhesion, and in 6 of 11 where it raises one (3 of 11 before we found values on oxides' faces unsound, and stopped counting them). With the guest kept on the wire's face those were 9 of 13 and 9 of 11. Most of the measurements are loose, and a bare face can be far more reactive than a real one.", "doubts": ["Some of these results are doubtful; see the notes after them."], "with_the_guest_on_the_face_of_the_wire": {"form": "in place of Cu, 0.5 Å beyond the outermost plane of the face of Cu", "r²SCAN": {"site_without_the_guest": {"neighbours": "9 Cu at a mean 2.52 Å"}, "guest_off_that_site_A": 0.54, "guest_to_neighbours_A": {"Cu": [2.65, 2.65, 2.65, 2.65, 2.65, 2.66, 2.91, 2.91, 2.92]}, "largest_move_of_the_host_A": 0.11, "guest_Bader_charge_e": 1.53, "change_in_work_function_eV": -0.42, "segregation_energy_eV": -0.51}, "change_in_work_of_separation_eV_per_guest": {"r²SCAN": -0.23, "PBEsol": -0.21, "RPBE": 0.14}, "at_this_coverage": {"r²SCAN": {"J_m2": -0.05, "percent_of_the_clean_work": -1.4}}, "agreement": "The methods disagree on the sign. In r²SCAN and PBEsol it lowers the work of separation of the interface. In RPBE it raises the work of separation of the interface. They span 0.37 eV, or 161% of the largest."}, "with_the_guest_on_the_face_of_the_other_material": {"form": "added, 2.2 Å beyond the outermost plane of the face of Ta", "r²SCAN": {"guest_to_neighbours_A": {"Ta": [2.81, 2.82, 3.13, 3.13]}, "largest_move_of_the_host_A": 0.06, "guest_Bader_charge_e": 0.98, "change_in_work_function_eV": -1.33, "segregation_energy_eV": 0.0}, "change_in_work_of_separation_eV_per_guest": {"r²SCAN": 0.29, "PBEsol": 0.41}, "at_this_coverage": {"r²SCAN": {"J_m2": 0.06, "percent_of_the_clean_work": 1.7}}}, "notes_on_the_results": {"doubts": ["The clean Cu parts more easily within itself, so this isn't where the joint would break, and its own atoms may also gain by staying on the other face."]}}, "structure": {"about": "The lowest form at the interface, relaxed in r²SCAN, in Å, from the guest outwards. The interface is normal to z.", "cell": [[7.585, 4.379, 0.0], [-2.528, 8.758, 0.0], [0.913, 1.747, 23.986]], "atoms": "Sc 0.00 0.00 0.00; Cu -1.32 -2.22 -0.13; Cu 1.34 -2.20 -0.27; Cu 1.30 2.25 -0.15; Cu -2.61 0.03 -0.18; Cu -0.21 1.45 2.17; Cu -1.29 2.26 -0.29; Cu 2.63 0.03 -0.15; Cu -1.45 -0.82 2.12; Cu -0.01 -1.45 -2.28; Cu 1.28 0.77 -2.26; Cu 1.56 -0.64 2.13; Cu -1.28 0.77 -2.30; Cu 0.19 -2.73 1.91; Cu -2.60 1.58 1.77; Cu 2.57 1.56 1.98; Cu -2.52 -1.41 -2.23; Cu 2.52 -1.39 -2.30; Cu 0.02 2.93 -2.33; Cu 1.12 3.59 1.96; Cu -1.28 3.75 1.63; Cu 0.00 -4.27 -0.31; Cu 2.64 -2.96 1.65; Ta 0.11 -0.84 4.26; Cu -3.79 -2.15 -0.14; Cu -3.88 -0.64 1.93; Cu 0.04 4.37 -0.35; Cu -2.54 -3.01 1.96; Cu 3.84 -2.16 -0.33; Cu -3.80 2.27 -0.28; Cu 3.96 -0.83 1.83; Cu -1.27 -3.60 -2.31; Cu 3.79 0.79 -2.26; Cu 1.28 -3.61 -2.36; Cu -3.79 0.78 -2.29; Cu 2.53 2.96 -2.26; Cu -2.52 2.98 -2.34; Cu 1.24 -0.68 -4.33; Cu -1.28 -0.68 -4.33; Cu 0.00 1.51 -4.37; Ta 1.20 1.79 4.28; Ta -2.13 0.89 4.22; Cu -2.49 -4.36 -0.24; Cu 2.50 4.43 -0.21; Cu 2.51 1.52 -4.33; Cu 0.00 -2.88 -4.37; Cu -2.53 1.53 -4.39; Ta 3.43 0.06 4.22; Ta 2.39 -2.56 4.15; Cu -1.14 -4.99 1.84; Ta -0.91 -3.45 4.19; Ta -1.11 3.53 4.15; Ta -3.17 -1.72 4.26; Cu -2.55 -2.86 -4.32; Cu -3.80 -0.67 -4.33; Cu 3.78 -0.67 -4.35; Cu 1.29 5.16 -2.36; Cu 2.54 -2.86 -4.39; Cu 1.28 3.71 -4.39; Cu -1.24 3.71 -4.40; Cu -0.03 0.06 -6.40; Ta 2.17 4.43 4.21; Cu 2.54 5.83 1.85; Ta -4.41 2.68 4.16; Ta -0.49 1.35 6.53; Cu -2.51 -5.78 -2.35; Ta 1.78 -0.41 6.52; Cu -1.25 -5.04 -4.40; Ta -1.51 -1.28 6.54; Cu 2.50 0.05 -6.36; Cu -1.29 -2.14 -6.37; Cu -5.04 1.53 -4.40; Cu 1.26 -2.14 -6.40; Cu -2.55 0.09 -6.39; Cu 1.25 2.26 -6.43; Cu -1.27 2.27 -6.45; Ta 0.77 -3.04 6.46; Ta 2.79 2.23 6.54; Ta -3.78 0.48 6.50; Ta 0.52 3.99 6.48; Ta -2.76 3.09 6.45; Cu -3.82 -2.12 -6.36; Cu 0.01 -4.32 -6.47; Cu 3.80 -2.13 -6.44; Cu -3.78 2.28 -6.50; Cu 0.01 4.45 -6.47; Ta 4.06 -2.14 6.46; Ta -2.51 -3.90 6.50; Cu -2.54 -4.32 -6.40; Cu 2.54 4.47 -6.47; Cu -0.01 -1.44 -8.40; Cu 1.26 0.78 -8.44; Cu -1.28 0.83 -8.45; Cu -2.57 -1.36 -8.36; Ta 0.14 -0.84 8.84; Cu 2.50 -1.40 -8.44; Cu -0.01 2.99 -8.54; Ta 1.15 1.79 8.85; Ta -2.13 0.90 8.83; Cu -1.29 -3.61 -8.46; Cu 1.25 -3.57 -8.55; Cu 2.54 3.02 -8.50; Cu -3.79 0.85 -8.58; Ta 3.43 0.02 8.82; Ta 2.41 -2.60 8.77; Cu -2.54 3.03 -8.62; Ta -0.86 -3.47 8.79; Ta -1.13 3.53 8.77; Ta -3.14 -1.73 8.86; Cu -3.84 -3.58 -8.36; Cu 1.25 5.18 -8.56; Ta 2.17 4.42 8.80; Ta -4.40 2.66 8.77; Cu -1.26 -0.72 -10.33; Cu 0.07 1.43 -10.51; Cu 1.16 -0.72 -10.53; Cu -2.57 -5.78 -8.54; Cu 2.55 1.59 -10.53; Cu -2.63 -2.79 -10.32; Cu -0.19 -2.94 -10.62; Cu -2.36 1.63 -10.71; Cu 3.65 -0.54 -10.48; Cu 2.48 -2.74 -10.62; Ta -0.50 1.38 11.15; Ta 1.81 -0.42 11.10; Cu -3.66 -0.55 -10.64; Cu 1.28 3.64 -10.63; Ta -1.47 -1.31 11.16; Cu -1.18 3.83 -10.70; Ta 0.79 -3.04 11.05; Ta 2.79 2.20 11.13; Ta -3.80 0.46 11.09; Ta 0.51 4.00 11.08; Ta -2.79 3.09 11.05; Cu -1.47 -5.11 -10.71; Cu -5.16 1.46 -10.70; Ta 4.07 -2.16 11.07; Ta -2.49 -3.94 11.10"}, "run_times": ["relaxations with the learned potential PET-MAD, which propose the guest's sites, 3 runs (108 to 138 atoms): 133 to 227 s each on 16 vCPUs (AMD EPYC, Intel Xeon).", "r²SCAN relaxation, 14 runs (108 to 138 atoms): 95 to 811 s each on 8 vCPUs (AMD EPYC, Intel Xeon).", "r²SCAN single point, with a search for lower electronic states, in the DFT code, 13 runs (108 to 139 atoms): 354 to 4,576 s each on 16 vCPUs (AMD EPYC, AMD EPYC 9755, Intel Xeon).", "PBEsol stresses of the perfect crystal, for its lattice, in the DFT code (1 atoms): 4 s on 16 vCPUs (AMD EPYC).", "PBEsol single point, with a search for lower electronic states, in the DFT code, 2 runs (108 atoms): 319 to 653 s each on 8 vCPUs (AMD EPYC).", "RPBE stresses of the perfect crystal, for its lattice, in the DFT code (1 atoms): 5 s on 16 vCPUs (AMD EPYC).", "RPBE single point, with a search for lower electronic states, in the DFT code, 2 runs (108 atoms): 466 to 595 s each on 8 vCPUs (AMD EPYC, Intel Xeon).", "r²SCAN single point, with a search for lower electronic states, in the DFT code (138 atoms): 59 s on one H200.", "PBEsol single point, with a search for lower electronic states, in the DFT code (138 atoms): 716 s on 16 vCPUs (Intel Xeon).", "PBEsol single point, with a search for lower electronic states, in the DFT code, 5 runs (138 to 139 atoms): 29 to 46 s each on one H100.", "RPBE single point, with a search for lower electronic states, in the DFT code (138 atoms): 1,904 s on 16 vCPUs (Intel Xeon).", "RPBE single point, with a search for lower electronic states, in the DFT code, 4 runs (138 to 139 atoms): 28 to 46 s each on one H100.", "r²SCAN relaxation (138 atoms): 17 s on one H200.", "r²SCAN relaxation, 4 runs (138 to 139 atoms): 314 to 1,683 s each on 16 vCPUs (Intel Xeon).", "r²SCAN single point, with a search for lower electronic states, in the DFT code (138 atoms): 87 s on one H100.", "RPBE single point, with a search for lower electronic states, in the DFT code (138 atoms): 44 s on one H200."]}